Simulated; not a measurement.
{"formula": "Li2SiO3", "space_group": "Cmc2_1", "property": "the band gap in LAK, TASK, mTASK or HLE17, semilocal stand-ins for a hybrid", "method": {"name": "a meta-GGA made for gaps, starting from the crystal as relaxed in r²SCAN", "program": "VASP 6.6.1", "settings": {"functional": "mTASK"}, "run_in": "mTASK", "in_general": "Each meta-GGA is self-consistent on the ground state's structure and magnetic order, without spin–orbit coupling. In our tests against measured gaps, mean errors for s–p semiconductors and wide-gap insulators were: TASK +0.1 and −0.5 eV, mTASK +0.4 and +0.5, LAK −0.2 and −2.4, HLE17 −0.3 and −1.7, and r²SCAN −0.6 and −2.5. All were low for oxides with empty d shells, and TASK averaged −0.7 in oxides and fluorides. VASP gives the levels, and our own scripts find the band edges. Any check in GPAW calls Libxc through a wrapper of our own for LAK and HLE17, and makes some of its PAW files afresh."}, "values": {"band_gap_in_mTASK_in_eV": 8.48, "excess_of_the_least_direct_gap_over_the_band_gap_in_mTASK_in_eV": 0.29}, "structure": {"cell": {"a": 9.354, "b": 5.364, "c": 4.665}, "sites": [["Li", "8b", 0.1741, 0.1562, 0], ["Si", "4a", 0, 0.3282, 0.4959], ["O", "4a", 0, 0.3844, 0.8503], ["O", "8b", 0.1452, 0.1902, 0.4127]], "relaxed_in": "r²SCAN", "starting_structure": "a measured one from the Crystallography Open Database"}, "notes_on_the_results": {"notes": ["Band gap in mTASK, by VASP, on the structure that r²SCAN gave: 8.48 eV, indirect, from the zone-boundary point k = (0, 0, 0.5) to Γ. The least direct gap is 8.77 eV, at Γ. Here k is in the reciprocal axes of the conventional cell.", "Band gap in r²SCAN itself, by our DFT code in the ground state: 6.07 eV, indirect, from the zone-boundary point k = (0, 0, 0.5) to Γ."]}, "run_times": {"this_calculation": ["VASP, mTASK ground state and band-edge search (12 atoms, 96 k-points): 1.7 min on 16 vCPUs (AMD EPYC)."]}}